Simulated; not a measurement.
{"series": "A radical takes an atom from the surface (the surface: Si(100)-(2×1), with one H on each dimer atom; the site: 1; the bond: to H; the atom's end groups: H; the atom's bonds to the solid: 3)", "what_changes": "the etchant", "about": "These values are gathered from the members' own records, and the series may have further members that aren't given here. A pair of members is compared in the methods that have both. The methods disagree on it if two put it in opposite orders, each by more than any stated margin, and it's otherwise too close to tell if one is within that margin. Signs are counted likewise. A percentage is null where the mean size is within the margin. Agreement between methods doesn't show that they're right.", "quantities": [{"quantity": "the barrier from the lowest earlier minimum on the surface to the saddle, in eV", "methods_and_checks": [{"for": ["Br", "CF₃", "NF₂", "OH"], "about": "Plane-wave PAW DFT on slabs in VASP 6.6.1, with no zero-point terms. A learned potential proposed the structures, r²SCAN+rVV10 converged them, and any other method is a single point on those. For five abstractions of H from silanes and germane by H or Br atoms in the gas, whose measured activation energies are 0.03 to 0.22 eV, r²SCAN+rVV10 and HSE06-D3(BJ) gave no barrier, and CCSD(T) on r²SCAN+rVV10's paths was 67% too low, so all missed our mark. These checks, and any counts of repeated searches, are from calculations in our DFT code, another code. The quickest 26 of 28 steps that were searched afresh in both codes had the same sort of outcome, though in one a search found only a part of the path. Their r²SCAN+rVV10 barriers and other energies differed by a mean 0.018 eV (under 2%), and by at most 0.05 eV but for two reaction energies (0.13 and 0.28 eV), whose searches probably found different products. The other 2 weren't compared. RPBE has no dispersion term, so can put a state that dispersion binds, as it does a large adsorbed molecule, far too high. The methods' agreement is therefore also counted without it. A value “on a cluster” is a hybrid's on the slab, corrected to the named method on a cluster that is cut from it, and so isn't independent of that hybrid's."}, {"for": ["I"], "about": "Plane-wave PAW DFT on slabs in VASP 6.6.1, with no zero-point terms. A learned potential proposed the structures, r²SCAN+rVV10 converged them, and any other method is a single point on those. For five abstractions of H from silanes and germane by H or Br atoms in the gas, whose measured activation energies are 0.03 to 0.22 eV, r²SCAN+rVV10 and HSE06-D3(BJ) gave no barrier, and CCSD(T) on r²SCAN+rVV10's paths was 67% too low, so all missed our mark. These checks, and any counts of repeated searches, are from calculations in our DFT code, another code. The quickest 26 of 28 steps that were searched afresh in both codes had the same sort of outcome, though in one a search found only a part of the path. Their r²SCAN+rVV10 barriers and other energies differed by a mean 0.018 eV (under 2%), and by at most 0.05 eV but for two reaction energies (0.13 and 0.28 eV), whose searches probably found different products. The other 2 weren't compared. RPBE has no dispersion term, so can put a state that dispersion binds, as it does a large adsorbed molecule, far too high. The methods' agreement is therefore also counted without it."}], "members": [{"member": "Br", "note": "Its own record lists a doubt. Its saddle is very loose, or another motion's.", "r²SCAN+rVV10": 0.0, "HSE06-D3(BJ)": -0.02, "rev-vdW-DF2": 0.0, "RPBE": 0.02, "ωB97M-V on a cluster": -0.01}, {"member": "CF₃", "note": "Its own record lists a doubt.", "r²SCAN+rVV10": 0.04, "CCSD(T) on a cluster": 0.15, "HSE06-D3(BJ)": 0.06, "rev-vdW-DF2": -0.03, "RPBE": 0.03, "ωB97M-V on a cluster": 0.12}, {"member": "I", "note": "Only a part of the step has a saddle."}, {"member": "NF₂", "note": "Its own record lists a doubt.", "r²SCAN+rVV10": 0.42, "CCSD(T) on a cluster": 0.7, "HSE06-D3(BJ)": 0.5, "rev-vdW-DF2": 0.26, "RPBE": 0.34, "ωB97M-V on a cluster": 0.68}, {"member": "OH", "note": "A path with no barrier was found."}], "agreement": {"margin": 0.03, "all methods but RPBE and ωB97M-V on a cluster and CCSD(T) on a cluster": {"on_each_member's_sign": {"agree": 1, "disagree": 0, "too_close_to_tell": 2}, "on_each_pair's_order": {"agree": 2, "disagree": 0, "too_close_to_tell": 1}}, "all methods": {"on_each_member's_sign": {"agree": 1, "disagree": 0, "too_close_to_tell": 2}, "on_each_pair's_order": {"agree": 2, "disagree": 0, "too_close_to_tell": 1}}, "HSE06-D3(BJ) against r²SCAN+rVV10": {"on_each_member's_sign": {"agree": 2, "disagree": 0, "too_close_to_tell": 1}, "on_each_pair's_order": {"agree": 3, "disagree": 0}, "mean_difference": 0.0267, "mean_absolute_difference_as_percent_of_the_mean_size": 26.1, "mean_absolute_difference_in_changes_between_members_as_percent_of_their_mean_size": 23.8}, "rev-vdW-DF2 against r²SCAN+rVV10": {"on_each_member's_sign": {"agree": 1, "disagree": 0, "too_close_to_tell": 2}, "on_each_pair's_order": {"agree": 2, "disagree": 0, "too_close_to_tell": 1}, "mean_difference": -0.0767, "mean_absolute_difference_as_percent_of_the_mean_size": 50.0, "mean_absolute_difference_in_changes_between_members_as_percent_of_their_mean_size": 38.1}, "RPBE against r²SCAN+rVV10": {"on_each_member's_sign": {"agree": 1, "disagree": 0, "too_close_to_tell": 2}, "on_each_pair's_order": {"agree": 2, "disagree": 0, "too_close_to_tell": 1}, "mean_difference": -0.0233, "mean_absolute_difference_as_percent_of_the_mean_size": 23.9, "mean_absolute_difference_in_changes_between_members_as_percent_of_their_mean_size": 23.8}, "ωB97M-V on a cluster against r²SCAN+rVV10": {"on_each_member's_sign": {"agree": 2, "disagree": 0, "too_close_to_tell": 1}, "on_each_pair's_order": {"agree": 3, "disagree": 0}, "mean_difference": 0.11, "mean_absolute_difference_as_percent_of_the_mean_size": 76.1, "mean_absolute_difference_in_changes_between_members_as_percent_of_their_mean_size": 64.3}, "CCSD(T) on a cluster against r²SCAN+rVV10": {"on_each_member's_sign": {"agree": 2, "disagree": 0}, "on_each_pair's_order": {"agree": 1, "disagree": 0}, "mean_difference": 0.195, "mean_absolute_difference_as_percent_of_the_mean_size": 84.8, "mean_absolute_difference_in_changes_between_members_as_percent_of_their_mean_size": 44.7}}}, {"quantity": "the largest rise on the whole way from the reactants to the products, any desorption included, in eV", "methods_and_checks": [{"for": ["Br", "CF₃", "NF₂", "OH"], "about": "Plane-wave PAW DFT on slabs in VASP 6.6.1, with no zero-point terms. A learned potential proposed the structures, r²SCAN+rVV10 converged them, and any other method is a single point on those. For five abstractions of H from silanes and germane by H or Br atoms in the gas, whose measured activation energies are 0.03 to 0.22 eV, r²SCAN+rVV10 and HSE06-D3(BJ) gave no barrier, and CCSD(T) on r²SCAN+rVV10's paths was 67% too low, so all missed our mark. These checks, and any counts of repeated searches, are from calculations in our DFT code, another code. The quickest 26 of 28 steps that were searched afresh in both codes had the same sort of outcome, though in one a search found only a part of the path. Their r²SCAN+rVV10 barriers and other energies differed by a mean 0.018 eV (under 2%), and by at most 0.05 eV but for two reaction energies (0.13 and 0.28 eV), whose searches probably found different products. The other 2 weren't compared. RPBE has no dispersion term, so can put a state that dispersion binds, as it does a large adsorbed molecule, far too high. The methods' agreement is therefore also counted without it. A value “on a cluster” is a hybrid's on the slab, corrected to the named method on a cluster that is cut from it, and so isn't independent of that hybrid's."}, {"for": ["I"], "about": "Plane-wave PAW DFT on slabs in VASP 6.6.1, with no zero-point terms. A learned potential proposed the structures, r²SCAN+rVV10 converged them, and any other method is a single point on those. For five abstractions of H from silanes and germane by H or Br atoms in the gas, whose measured activation energies are 0.03 to 0.22 eV, r²SCAN+rVV10 and HSE06-D3(BJ) gave no barrier, and CCSD(T) on r²SCAN+rVV10's paths was 67% too low, so all missed our mark. These checks, and any counts of repeated searches, are from calculations in our DFT code, another code. The quickest 26 of 28 steps that were searched afresh in both codes had the same sort of outcome, though in one a search found only a part of the path. Their r²SCAN+rVV10 barriers and other energies differed by a mean 0.018 eV (under 2%), and by at most 0.05 eV but for two reaction energies (0.13 and 0.28 eV), whose searches probably found different products. The other 2 weren't compared. RPBE has no dispersion term, so can put a state that dispersion binds, as it does a large adsorbed molecule, far too high. The methods' agreement is therefore also counted without it."}], "members": [{"member": "Br", "note": "Its own record lists a doubt.", "r²SCAN+rVV10": 0.3, "HSE06-D3(BJ)": 0.34, "rev-vdW-DF2": 0.36, "RPBE": 0.08, "ωB97M-V on a cluster": 0.16}, {"member": "CF₃", "note": "Its own record lists a doubt.", "r²SCAN+rVV10": 0.21, "CCSD(T) on a cluster": 0.16, "HSE06-D3(BJ)": 0.17, "rev-vdW-DF2": 0.18, "RPBE": 0.18, "ωB97M-V on a cluster": 0.15}, {"member": "I", "note": "Its own record lists a doubt. It rests on a state in which the gas has taken part of an electron from the slab with no covalent bond, which semilocal DFT probably puts too low.", "r²SCAN+rVV10": 0.62, "HSE06-D3(BJ)": 0.6, "rev-vdW-DF2": 0.84, "RPBE": 0.11}, {"member": "NF₂", "note": "Its own record lists a doubt.", "r²SCAN+rVV10": 0.42, "CCSD(T) on a cluster": 0.7, "HSE06-D3(BJ)": 0.5, "rev-vdW-DF2": 0.27, "RPBE": 0.5, "ωB97M-V on a cluster": 0.68}, {"member": "OH", "note": "No saddle was found. Its own record lists a doubt.", "r²SCAN+rVV10": 0.26, "CCSD(T) on a cluster": 0.2, "HSE06-D3(BJ)": 0.24, "rev-vdW-DF2": 0.24, "RPBE": 0.0, "ωB97M-V on a cluster": 0.21}], "agreement": {"margin": 0.03, "all methods but RPBE and ωB97M-V on a cluster and CCSD(T) on a cluster": {"on_each_member's_sign": {"agree": 5, "disagree": 0}, "on_each_pair's_order": {"agree": 8, "disagree": 1, "too_close_to_tell": 1}}, "all methods": {"on_each_member's_sign": {"agree": 4, "disagree": 0, "too_close_to_tell": 1}, "on_each_pair's_order": {"agree": 2, "disagree": 6, "too_close_to_tell": 2}}, "HSE06-D3(BJ) against r²SCAN+rVV10": {"on_each_member's_sign": {"agree": 5, "disagree": 0}, "on_each_pair's_order": {"agree": 10, "disagree": 0}, "mean_difference": 0.008, "mean_absolute_difference_as_percent_of_the_mean_size": 11.0, "mean_absolute_difference_in_changes_between_members_as_percent_of_their_mean_size": 30.6}, "rev-vdW-DF2 against r²SCAN+rVV10": {"on_each_member's_sign": {"agree": 5, "disagree": 0}, "on_each_pair's_order": {"agree": 8, "disagree": 1, "too_close_to_tell": 1}, "mean_difference": 0.016, "mean_absolute_difference_as_percent_of_the_mean_size": 26.5, "mean_absolute_difference_in_changes_between_members_as_percent_of_their_mean_size": 84.7}, "RPBE against r²SCAN+rVV10": {"on_each_member's_sign": {"agree": 4, "disagree": 0, "too_close_to_tell": 1}, "on_each_pair's_order": {"agree": 5, "disagree": 4, "too_close_to_tell": 1}, "mean_difference": -0.188, "mean_absolute_difference_as_percent_of_the_mean_size": 60.8, "mean_absolute_difference_in_changes_between_members_as_percent_of_their_mean_size": 143.9}, "ωB97M-V on a cluster against r²SCAN+rVV10": {"on_each_member's_sign": {"agree": 4, "disagree": 0}, "on_each_pair's_order": {"agree": 4, "disagree": 1, "too_close_to_tell": 1}, "mean_difference": 0.0025, "mean_absolute_difference_as_percent_of_the_mean_size": 42.9, "mean_absolute_difference_in_changes_between_members_as_percent_of_their_mean_size": 180.6}, "CCSD(T) on a cluster against r²SCAN+rVV10": {"on_each_member's_sign": {"agree": 3, "disagree": 0}, "on_each_pair's_order": {"agree": 3, "disagree": 0}, "mean_difference": 0.0567, "mean_absolute_difference_as_percent_of_the_mean_size": 43.8, "mean_absolute_difference_in_changes_between_members_as_percent_of_their_mean_size": 161.9}}}, {"quantity": "the saddle's energy from the gas, in eV", "methods_and_checks": [{"for": ["Br", "CF₃", "NF₂", "OH"], "about": "Plane-wave PAW DFT on slabs in VASP 6.6.1, with no zero-point terms. A learned potential proposed the structures, r²SCAN+rVV10 converged them, and any other method is a single point on those. For five abstractions of H from silanes and germane by H or Br atoms in the gas, whose measured activation energies are 0.03 to 0.22 eV, r²SCAN+rVV10 and HSE06-D3(BJ) gave no barrier, and CCSD(T) on r²SCAN+rVV10's paths was 67% too low, so all missed our mark. These checks, and any counts of repeated searches, are from calculations in our DFT code, another code. The quickest 26 of 28 steps that were searched afresh in both codes had the same sort of outcome, though in one a search found only a part of the path. Their r²SCAN+rVV10 barriers and other energies differed by a mean 0.018 eV (under 2%), and by at most 0.05 eV but for two reaction energies (0.13 and 0.28 eV), whose searches probably found different products. The other 2 weren't compared. RPBE has no dispersion term, so can put a state that dispersion binds, as it does a large adsorbed molecule, far too high. The methods' agreement is therefore also counted without it. A value “on a cluster” is a hybrid's on the slab, corrected to the named method on a cluster that is cut from it, and so isn't independent of that hybrid's."}, {"for": ["I"], "about": "Plane-wave PAW DFT on slabs in VASP 6.6.1, with no zero-point terms. A learned potential proposed the structures, r²SCAN+rVV10 converged them, and any other method is a single point on those. For five abstractions of H from silanes and germane by H or Br atoms in the gas, whose measured activation energies are 0.03 to 0.22 eV, r²SCAN+rVV10 and HSE06-D3(BJ) gave no barrier, and CCSD(T) on r²SCAN+rVV10's paths was 67% too low, so all missed our mark. These checks, and any counts of repeated searches, are from calculations in our DFT code, another code. The quickest 26 of 28 steps that were searched afresh in both codes had the same sort of outcome, though in one a search found only a part of the path. Their r²SCAN+rVV10 barriers and other energies differed by a mean 0.018 eV (under 2%), and by at most 0.05 eV but for two reaction energies (0.13 and 0.28 eV), whose searches probably found different products. The other 2 weren't compared. RPBE has no dispersion term, so can put a state that dispersion binds, as it does a large adsorbed molecule, far too high. The methods' agreement is therefore also counted without it."}], "members": [{"member": "Br", "note": "Its own record lists a doubt. Its saddle is very loose, or another motion's.", "r²SCAN+rVV10": -0.81, "HSE06-D3(BJ)": -0.84, "rev-vdW-DF2": -0.87, "RPBE": -0.58, "ωB97M-V on a cluster": -0.43}, {"member": "CF₃", "note": "Its own record lists a doubt.", "r²SCAN+rVV10": -0.12, "CCSD(T) on a cluster": 0.03, "HSE06-D3(BJ)": -0.08, "rev-vdW-DF2": -0.18, "RPBE": 0.18, "ωB97M-V on a cluster": -0.01}, {"member": "I", "note": "Only a part of the step has a saddle."}, {"member": "NF₂", "note": "Its own record lists a doubt.", "r²SCAN+rVV10": 0.27, "CCSD(T) on a cluster": 0.6, "HSE06-D3(BJ)": 0.4, "rev-vdW-DF2": 0.14, "RPBE": 0.5, "ωB97M-V on a cluster": 0.57}, {"member": "OH", "note": "A path with no barrier was found."}], "agreement": {"margin": 0.03, "all methods but RPBE and ωB97M-V on a cluster and CCSD(T) on a cluster": {"on_each_member's_sign": {"agree": 3, "disagree": 0}, "on_each_pair's_order": {"agree": 3, "disagree": 0}}, "all methods": {"on_each_member's_sign": {"agree": 2, "disagree": 1}, "on_each_pair's_order": {"agree": 3, "disagree": 0}}, "HSE06-D3(BJ) against r²SCAN+rVV10": {"on_each_member's_sign": {"agree": 3, "disagree": 0}, "on_each_pair's_order": {"agree": 3, "disagree": 0}, "mean_difference": 0.0467, "mean_absolute_difference_as_percent_of_the_mean_size": 16.7, "mean_absolute_difference_in_changes_between_members_as_percent_of_their_mean_size": 14.8}, "rev-vdW-DF2 against r²SCAN+rVV10": {"on_each_member's_sign": {"agree": 3, "disagree": 0}, "on_each_pair's_order": {"agree": 3, "disagree": 0}, "mean_difference": -0.0833, "mean_absolute_difference_as_percent_of_the_mean_size": 20.8, "mean_absolute_difference_in_changes_between_members_as_percent_of_their_mean_size": 6.5}, "RPBE against r²SCAN+rVV10": {"on_each_member's_sign": {"agree": 2, "disagree": 1}, "on_each_pair's_order": {"agree": 3, "disagree": 0}, "mean_difference": 0.253, "mean_absolute_difference_as_percent_of_the_mean_size": 63.3, "mean_absolute_difference_in_changes_between_members_as_percent_of_their_mean_size": 6.5}, "ωB97M-V on a cluster against r²SCAN+rVV10": {"on_each_member's_sign": {"agree": 2, "disagree": 0, "too_close_to_tell": 1}, "on_each_pair's_order": {"agree": 3, "disagree": 0}, "mean_difference": 0.263, "mean_absolute_difference_as_percent_of_the_mean_size": 65.8, "mean_absolute_difference_in_changes_between_members_as_percent_of_their_mean_size": 25.0}, "CCSD(T) on a cluster against r²SCAN+rVV10": {"on_each_member's_sign": {"agree": 1, "disagree": 0, "too_close_to_tell": 1}, "on_each_pair's_order": {"agree": 1, "disagree": 0}, "mean_difference": 0.24, "mean_absolute_difference_as_percent_of_the_mean_size": 123.1, "mean_absolute_difference_in_changes_between_members_as_percent_of_their_mean_size": 46.2}}}, {"quantity": "the reaction energy, in eV", "methods_and_checks": [{"for": ["Br", "CF₃", "NF₂", "OH"], "about": "Plane-wave PAW DFT on slabs in VASP 6.6.1, with no zero-point terms. A learned potential proposed the structures, r²SCAN+rVV10 converged them, and any other method is a single point on those. For five abstractions of H from silanes and germane by H or Br atoms in the gas, whose measured activation energies are 0.03 to 0.22 eV, r²SCAN+rVV10 and HSE06-D3(BJ) gave no barrier, and CCSD(T) on r²SCAN+rVV10's paths was 67% too low, so all missed our mark. These checks, and any counts of repeated searches, are from calculations in our DFT code, another code. The quickest 26 of 28 steps that were searched afresh in both codes had the same sort of outcome, though in one a search found only a part of the path. Their r²SCAN+rVV10 barriers and other energies differed by a mean 0.018 eV (under 2%), and by at most 0.05 eV but for two reaction energies (0.13 and 0.28 eV), whose searches probably found different products. The other 2 weren't compared. RPBE has no dispersion term, so can put a state that dispersion binds, as it does a large adsorbed molecule, far too high. The methods' agreement is therefore also counted without it. A value “on a cluster” is a hybrid's on the slab, corrected to the named method on a cluster that is cut from it, and so isn't independent of that hybrid's."}, {"for": ["I"], "about": "Plane-wave PAW DFT on slabs in VASP 6.6.1, with no zero-point terms. A learned potential proposed the structures, r²SCAN+rVV10 converged them, and any other method is a single point on those. For five abstractions of H from silanes and germane by H or Br atoms in the gas, whose measured activation energies are 0.03 to 0.22 eV, r²SCAN+rVV10 and HSE06-D3(BJ) gave no barrier, and CCSD(T) on r²SCAN+rVV10's paths was 67% too low, so all missed our mark. These checks, and any counts of repeated searches, are from calculations in our DFT code, another code. The quickest 26 of 28 steps that were searched afresh in both codes had the same sort of outcome, though in one a search found only a part of the path. Their r²SCAN+rVV10 barriers and other energies differed by a mean 0.018 eV (under 2%), and by at most 0.05 eV but for two reaction energies (0.13 and 0.28 eV), whose searches probably found different products. The other 2 weren't compared. RPBE has no dispersion term, so can put a state that dispersion binds, as it does a large adsorbed molecule, far too high. The methods' agreement is therefore also counted without it."}], "members": [{"member": "Br", "note": "Its own record lists a doubt.", "r²SCAN+rVV10": -0.51, "HSE06-D3(BJ)": -0.51, "rev-vdW-DF2": -0.52, "RPBE": -0.52, "ωB97M-V on a cluster": -0.27}, {"member": "CF₃", "note": "Its own record lists a doubt.", "r²SCAN+rVV10": -1.13, "CCSD(T) on a cluster": -1.29, "HSE06-D3(BJ)": -1.25, "rev-vdW-DF2": -1.21, "RPBE": -1.18, "ωB97M-V on a cluster": -1.25}, {"member": "I", "note": "Its own record lists a doubt.", "r²SCAN+rVV10": 0.08, "HSE06-D3(BJ)": 0.04, "rev-vdW-DF2": 0.03, "RPBE": 0.03}, {"member": "NF₂", "note": "Its own record lists a doubt.", "r²SCAN+rVV10": 0.26, "CCSD(T) on a cluster": 0.13, "HSE06-D3(BJ)": 0.14, "rev-vdW-DF2": 0.15, "RPBE": 0.18, "ωB97M-V on a cluster": 0.16}, {"member": "OH", "note": "Its own record lists a doubt.", "r²SCAN+rVV10": -1.75, "CCSD(T) on a cluster": -1.76, "HSE06-D3(BJ)": -1.82, "rev-vdW-DF2": -1.93, "RPBE": -1.85, "ωB97M-V on a cluster": -1.73}], "agreement": {"margin": 0.03, "all methods but RPBE and ωB97M-V on a cluster and CCSD(T) on a cluster": {"on_each_member's_sign": {"agree": 4, "disagree": 0, "too_close_to_tell": 1}, "on_each_pair's_order": {"agree": 10, "disagree": 0}}, "all methods": {"on_each_member's_sign": {"agree": 4, "disagree": 0, "too_close_to_tell": 1}, "on_each_pair's_order": {"agree": 10, "disagree": 0}}, "HSE06-D3(BJ) against r²SCAN+rVV10": {"on_each_member's_sign": {"agree": 5, "disagree": 0}, "on_each_pair's_order": {"agree": 10, "disagree": 0}, "mean_difference": -0.07, "mean_absolute_difference_as_percent_of_the_mean_size": 9.4, "mean_absolute_difference_in_changes_between_members_as_percent_of_their_mean_size": 6.1}, "rev-vdW-DF2 against r²SCAN+rVV10": {"on_each_member's_sign": {"agree": 4, "disagree": 0, "too_close_to_tell": 1}, "on_each_pair's_order": {"agree": 10, "disagree": 0}, "mean_difference": -0.086, "mean_absolute_difference_as_percent_of_the_mean_size": 11.5, "mean_absolute_difference_in_changes_between_members_as_percent_of_their_mean_size": 7.6}, "RPBE against r²SCAN+rVV10": {"on_each_member's_sign": {"agree": 4, "disagree": 0, "too_close_to_tell": 1}, "on_each_pair's_order": {"agree": 10, "disagree": 0}, "mean_difference": -0.058, "mean_absolute_difference_as_percent_of_the_mean_size": 7.8, "mean_absolute_difference_in_changes_between_members_as_percent_of_their_mean_size": 4.0}, "ωB97M-V on a cluster against r²SCAN+rVV10": {"on_each_member's_sign": {"agree": 4, "disagree": 0}, "on_each_pair's_order": {"agree": 6, "disagree": 0}, "mean_difference": 0.01, "mean_absolute_difference_as_percent_of_the_mean_size": 13.2, "mean_absolute_difference_in_changes_between_members_as_percent_of_their_mean_size": 18.0}, "CCSD(T) on a cluster against r²SCAN+rVV10": {"on_each_member's_sign": {"agree": 3, "disagree": 0}, "on_each_pair's_order": {"agree": 3, "disagree": 0}, "mean_difference": -0.1, "mean_absolute_difference_as_percent_of_the_mean_size": 9.6, "mean_absolute_difference_in_changes_between_members_as_percent_of_their_mean_size": 7.5}}}, {"quantity": "the adsorption energy, in eV", "methods_and_checks": [{"for": ["CF₃", "NF₂"], "about": "Plane-wave PAW DFT on slabs in VASP 6.6.1, with no zero-point terms. A learned potential proposed the structures, r²SCAN+rVV10 converged them, and any other method is a single point on those. For five abstractions of H from silanes and germane by H or Br atoms in the gas, whose measured activation energies are 0.03 to 0.22 eV, r²SCAN+rVV10 and HSE06-D3(BJ) gave no barrier, and CCSD(T) on r²SCAN+rVV10's paths was 67% too low, so all missed our mark. These checks, and any counts of repeated searches, are from calculations in our DFT code, another code. The quickest 26 of 28 steps that were searched afresh in both codes had the same sort of outcome, though in one a search found only a part of the path. Their r²SCAN+rVV10 barriers and other energies differed by a mean 0.018 eV (under 2%), and by at most 0.05 eV but for two reaction energies (0.13 and 0.28 eV), whose searches probably found different products. The other 2 weren't compared. RPBE has no dispersion term, so can put a state that dispersion binds, as it does a large adsorbed molecule, far too high. The methods' agreement is therefore also counted without it. A value “on a cluster” is a hybrid's on the slab, corrected to the named method on a cluster that is cut from it, and so isn't independent of that hybrid's."}, {"for": ["I"], "about": "Plane-wave PAW DFT on slabs in VASP 6.6.1, with no zero-point terms. A learned potential proposed the structures, r²SCAN+rVV10 converged them, and any other method is a single point on those. For five abstractions of H from silanes and germane by H or Br atoms in the gas, whose measured activation energies are 0.03 to 0.22 eV, r²SCAN+rVV10 and HSE06-D3(BJ) gave no barrier, and CCSD(T) on r²SCAN+rVV10's paths was 67% too low, so all missed our mark. These checks, and any counts of repeated searches, are from calculations in our DFT code, another code. The quickest 26 of 28 steps that were searched afresh in both codes had the same sort of outcome, though in one a search found only a part of the path. Their r²SCAN+rVV10 barriers and other energies differed by a mean 0.018 eV (under 2%), and by at most 0.05 eV but for two reaction energies (0.13 and 0.28 eV), whose searches probably found different products. The other 2 weren't compared. RPBE has no dispersion term, so can put a state that dispersion binds, as it does a large adsorbed molecule, far too high. The methods' agreement is therefore also counted without it."}], "members": [{"member": "CF₃", "note": "Its own record lists a doubt.", "r²SCAN+rVV10": -0.17, "CCSD(T) on a cluster": -0.13, "HSE06-D3(BJ)": -0.14, "rev-vdW-DF2": -0.15, "RPBE": 0.16, "ωB97M-V on a cluster": -0.14}, {"member": "I", "note": "Its own record lists a doubt. It rests on a state in which the gas has taken part of an electron from the slab with no covalent bond, which semilocal DFT probably puts too low.", "r²SCAN+rVV10": -0.53, "HSE06-D3(BJ)": -0.51, "rev-vdW-DF2": -0.81, "RPBE": -0.08}, {"member": "NF₂", "note": "Its own record lists a doubt.", "r²SCAN+rVV10": -0.15, "CCSD(T) on a cluster": -0.1, "HSE06-D3(BJ)": -0.1, "rev-vdW-DF2": -0.12, "RPBE": 0.16, "ωB97M-V on a cluster": -0.11}], "agreement": {"margin": 0.03, "all methods but CCSD(T) on a cluster and RPBE and ωB97M-V on a cluster": {"on_each_member's_sign": {"agree": 3, "disagree": 0}, "on_each_pair's_order": {"agree": 2, "disagree": 0, "too_close_to_tell": 1}}, "all methods": {"on_each_member's_sign": {"agree": 1, "disagree": 2}, "on_each_pair's_order": {"agree": 2, "disagree": 0, "too_close_to_tell": 1}}, "HSE06-D3(BJ) against r²SCAN+rVV10": {"on_each_member's_sign": {"agree": 3, "disagree": 0}, "on_each_pair's_order": {"agree": 2, "disagree": 0, "too_close_to_tell": 1}, "mean_difference": 0.0333, "mean_absolute_difference_as_percent_of_the_mean_size": 11.8, "mean_absolute_difference_in_changes_between_members_as_percent_of_their_mean_size": 7.9}, "rev-vdW-DF2 against r²SCAN+rVV10": {"on_each_member's_sign": {"agree": 3, "disagree": 0}, "on_each_pair's_order": {"agree": 2, "disagree": 0, "too_close_to_tell": 1}, "mean_difference": -0.0767, "mean_absolute_difference_as_percent_of_the_mean_size": 38.8, "mean_absolute_difference_in_changes_between_members_as_percent_of_their_mean_size": 81.6}, "RPBE against r²SCAN+rVV10": {"on_each_member's_sign": {"agree": 1, "disagree": 2}, "on_each_pair's_order": {"agree": 2, "disagree": 0, "too_close_to_tell": 1}, "mean_difference": 0.363, "mean_absolute_difference_as_percent_of_the_mean_size": 128.2, "mean_absolute_difference_in_changes_between_members_as_percent_of_their_mean_size": 36.8}, "CCSD(T) on a cluster against r²SCAN+rVV10": {"on_each_member's_sign": {"agree": 2, "disagree": 0}, "on_each_pair's_order": {"agree": 0, "disagree": 0, "too_close_to_tell": 1}, "mean_difference": 0.045, "mean_absolute_difference_as_percent_of_the_mean_size": 28.1, "mean_absolute_difference_in_changes_between_members_as_percent_of_their_mean_size": null}, "ωB97M-V on a cluster against r²SCAN+rVV10": {"on_each_member's_sign": {"agree": 2, "disagree": 0}, "on_each_pair's_order": {"agree": 0, "disagree": 0, "too_close_to_tell": 1}, "mean_difference": 0.035, "mean_absolute_difference_as_percent_of_the_mean_size": 21.9, "mean_absolute_difference_in_changes_between_members_as_percent_of_their_mean_size": null}}}]}